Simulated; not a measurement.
{"formula": "Y6RhCu5", "space_group": "Cmmm", "property": "orbital make-up of the electronic states", "method": {"name": "r²SCAN, with Löwdin's projections of the states", "program": "our DFT code", "known_error": "In our tests on 61 crystals, our DFT code and VASP agreed within 0.05 eV on a centre and 1 point on a share nine times in ten, but another choice of orbitals often changes a share by 10 to 60% of itself, and typically moves a centre by 0.1 eV, or by 0.3 for an early metal's d and 0.7 for a metal's p."}, "notes": ["Our DFT code projects the states on free atoms' orbitals, made orthogonal by Löwdin's method, and our own script averages over energy, so counts and shares are approximate.", "A shell's centre is the mean energy of the middle 80% of its filled states, over all its element's atoms, and its marks are the means around their 10% and 90% points. Its count includes its share of the bonds, so a formally empty shell has one too.", "Energies are from the Fermi level, and states are counted down to −12 eV, or −17 for Y 4d. A shell may have gaps between its marks, so its centre is a mean and needn't be a level. Weight in a distant band can pull a mark far out, and the centre too.", "Densities of states are of both spins, and are converged to about 5%, except beside narrow peaks and in dips. Those at the Fermi level are averaged over about 0.1 eV, so beside a steep edge they take in its tail.", "The rest of the states lies in shells that aren't named, such as most elements' outer s, or in no orbital, as between the atoms. Most metals' empty p shells aren't projected on, so their neighbours' counts and shares take in part of that weight.", "The d shell of Y is wide enough to take in part of the neighbours' states, so its weight in the filled states and at the Fermi level can be too high."], "structure": {"cell": {"a": 4.883, "b": 14.669, "c": 6.914}, "sites": [["Y", "4k", 0, 0, 0.2464], ["Y", "8n", 0, 0.3348, 0.2488], ["Rh", "2b", 0.5, 0, 0], ["Cu", "2c", 0.5, 0, 0.5], ["Cu", "4i", 0, 0.1688, 0], ["Cu", "4j", 0, 0.1643, 0.5]], "relaxed_in": "r²SCAN", "starting_structure": "a calculated one from the Alexandria database"}, "values": {"filled_shells": {"Y 4d": {"electrons_per_atom": 2.2, "centre_eV": -2.04, "lower_mark_eV": -4.0, "upper_mark_eV": -0.3}, "Rh 4d": {"electrons_per_atom": 8.4, "centre_eV": -2.42, "lower_mark_eV": -3.4, "upper_mark_eV": -1.6}, "Cu 3d": {"electrons_per_atom": 9.7, "centre_eV": -3.15, "lower_mark_eV": -3.5, "upper_mark_eV": -2.6}}, "states_at_the_fermi_level_per_eV_per_atom": 0.65, "mean_states_per_eV_per_atom_in_ranges_from_the_fermi_level": {"−1.5 to 0 eV": 0.55, "−0.3 to 0 eV": 0.65, "0 to 0.3 eV": 0.6, "0 to 1.5 eV": 0.76}, "shares_at_the_fermi_level_percent": {"Y 4d": 60, "Cu 3d": 8, "Rh 4d": 4, "the rest": 28}, "states_at_the_fermi_level_per_eV_per_atom_of_its_element": {"Y 4d": 0.78, "Rh 4d": 0.32, "Cu 3d": 0.12}}, "ground_state": {"method": "r²SCAN", "program": "our DFT code", "energy_above_hull_meV_per_atom": 23, "magnetic_order": "none"}, "notes_on_the_results": {"notes": ["Within 1.5 eV of the Fermi level the density of states, per eV and atom and averaged over about 0.1 eV, is highest (1.20) at +0.80 eV. It stays above half of that from +0.53 to +1.08 eV. Within 1.5 eV of the Fermi level it is lowest (0.33) at the lower end of that range."]}, "run_times": {"this_property": ["Our DFT code, r²SCAN single point with density of states (12 atoms, 320 k-points, 1,960-point k-mesh for the density of states): 53 s on 16 vCPUs (AMD EPYC)."]}}